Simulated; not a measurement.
{"formula": "Na3Tm2BiSe6", "space_group": "C2/m", "property": "band gap", "method": {"name": "HSE06, without phonons or spin–orbit coupling, but for the values that name the coupling", "program": "Our DFT code (and our DFT code for the ground state's spin–orbit coupling)", "known_error": "In our tests on 56 compounds of Tl, Pb or Bi, HSE06 without spin–orbit coupling missed the measured gap by 0.5 eV on average, and was usually too wide."}, "notes": ["HSE06's band edges were sought on its k-mesh, at points where the ground state's bands lie at or near their edges, and where its own levels pointed to a narrower gap. So a place that symmetry doesn't fix is usually taken from those bands, and is only rough.", "Real 4f levels can lie within the gap, and absorb light below it.", "In our tests on 16 gaps under 4 eV, HSE06 with the coupling was 0.2 eV narrower than measured on average, and it can be 1 eV narrower in an ionic crystal.", "Coordinates of k are in the reciprocal axes of the conventional cell.", "The remaining notes are on the crystal's structure and ground state.", "Tm is calculated as trivalent, with its 4f electrons held in the core, so their moment and levels are left out. Its PAW file is pslibrary's, regenerated with an added f projector that was set by agreement with VASP.", "Tm's empty 4f level may really lie below the conduction band, and narrow the gap."], "values": {"band_gap_eV": 3.26, "gap_type": "indirect", "valence_top_at": "near k = (0.19, 0.28, 0.1)", "conduction_bottom_at": "zone-boundary point k = (0, 1, 0)", "least_direct_gap_eV": 3.53, "least_direct_gap_at": "near k = (0.21, 0, 0.18)", "band_gap_with_spin_orbit_eV": 2.68, "least_direct_gap_with_spin_orbit_eV": 2.68}, "structure": {"cell": {"a": 7.105, "b": 12.305, "c": 7.274, "beta": 109.03}, "sites": [["Na", "2a", 0, 0, 0], ["Na", "4g", 0, 0.3381, 0], ["Tm", "4h", 0, 0.1673, 0.5], ["Bi", "2d", 0, 0.5, 0.5], ["Se", "4i", 0.2338, 0, 0.7324], ["Se", "8j", 0.2498, 0.3283, 0.7333]], "relaxed_in": "r²SCAN+rVV10", "starting_structure": "a calculated one from the Alexandria database"}, "ground_state": {"method": "r²SCAN+rVV10", "program": "Our DFT code, and our DFT code for spin–orbit coupling", "energy_above_hull_meV_per_atom": 4, "band_gap_eV": 2.87, "band_gap_with_spin_orbit_eV": 2.3, "magnetic_order_without_4f_moments": "none"}, "notes_on_the_results": {"notes": ["The gap with spin–orbit coupling is HSE06's, less the 0.58 eV that the coupling takes from the gap in r²SCAN+rVV10 on this structure. That is only an estimate. The least direct gap with it is estimated in the same way. HSE06 itself wasn't run with the coupling, which the build that ran it can't add with 4f electrons in the core.", "The remaining notes are on the crystal's structure and ground state.", "The earlier builds can't add it with PAW files that hold 4f electrons in the core. The two runs' gaps are 2.28 eV with the coupling and 2.85 eV without it, and the gap that is given adds that change to the ground state's own."]}, "run_times": {"this_property": ["Our DFT code, HSE06 single point with band energies (12 atoms, 36 k-points, bands at 6 k-points): 89 s on 16 vCPUs (AMD EPYC)."]}}